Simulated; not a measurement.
{"formula": "CuTaO3F", "space_group": "P-1", "property": "relaxed structure and formation energy", "method": {"name": "r²SCAN+U (U = 3 eV on Cu)", "program": "dft", "known_error": "On oxides, oxysalts and halides of mono- and divalent Cu in our tests, each left out of the fit of its elements' energies, it missed measured formation enthalpies by 0.02 eV per atom on average. Its competing phases and elements may have used one too. Put on one zero, their energies agreed within 0.13 meV per atom in nine of ten, but about one magnetic run in fifty ended in another state."}, "notes": ["A learned potential took the relaxation's first steps, and DFT finished it. No distortion of lower symmetry was looked for, except any that an order of spins or orbitals brings, so the crystal may be unstable against one.", "The values with spin–orbit coupling rest on a further run, with no atom moved and the spins started along c. All the others leave it out.", "The hull is built from a list of measured and predicted phases of these elements, in the same method. Most of those were relaxed by a learned potential and then loosely by DFT, which in a few left the potential's cell as it was.", "The energies of the metals with a U, and of O₂, F₂ and Cl₂, each have a shift that is fitted to measured formation enthalpies.", "A label such as O1 counts that element's sites, in the structure's order.", "The formation energy is relative to Cu's fitted energy, bcc Ta, O₂'s fitted energy and F₂'s fitted energy.", "Our list of phases has no other structure of this formula, so none was compared.", "Its gap is called direct or indirect in the zone of the magnetic cell, which is twice as large as the crystal's primitive cell and folds its bands.", "In our tests on ten oxides and oxychlorides of divalent Cu, the gap in r²SCAN with a U missed measured ones by 0.4 eV on average, and was from 1.0 too narrow to 0.4 too wide.", "r²SCAN+U can choose the wrong magnetic order, or give one to a crystal that really has none."], "caution": "Some of these results are doubtful; see the notes after them.", "values": {"formation_energy_eV_per_atom": -2.477, "energy_above_hull_meV_per_atom": 36, "band_gap_eV": 2.61, "gap_is_direct": false, "least_direct_gap_eV": 2.72, "density_g_per_cm3": 6.9, "volume_Å3_per_atom": 12.49, "magnetic_order": "antiferromagnetic", "kind_of_order_is_decided_in_this_method": true, "net_moment_μB_per_formula_unit": 0.0, "formation_energy_with_spin_orbit_eV_per_atom": -2.474, "band_gap_with_spin_orbit_eV": 2.61, "dimensions_of_bonding": 3, "is_polar": false, "nearest_neighbours_Å": {"Ta–O": 1.78, "Cu–O": 1.86, "Cu–F": 2.01}, "neighbours": {"Cu": "3 O (1 at 1.86, 1 at 1.93 and 1 at 1.97 Å) and 2 F at 2.01 and 2.56 Å", "Ta": "5 O (4 at 1.78 to 1.98 and 1 at 2.30 Å) and 1 F at 2.08 Å [TaO₅F octahedron, uneven bonds, angles 73 to 105°]", "O1": "1 Ta at 1.91 Å and 2 Cu at 1.93 and 1.97 Å", "O2": "1 Ta at 1.78 Å and 1 Cu at 1.86 Å (Ta–O–Cu 160°)", "O3": "3 Ta (1 at 1.97, 1 at 1.98 and 1 at 2.30 Å, the nearest two 147° apart)", "F": "2 Cu at 2.01 and 2.56 Å and 1 Ta at 2.08 Å"}, "shortest_distances_of_other_pairs_Å": {"Cu–Cu": 2.9, "Ta–Ta": 3.39, "Cu–Ta": 3.41}, "lowest_mixture_of_other_formulas": [{"formula": "TaO2F", "space_group": "P3_121", "share_of_atoms": 0.667, "formation_energy_eV_per_atom": -3.362, "structure_is_from": "our own calculations"}, {"formula": "CuO", "space_group": "C2/c", "share_of_atoms": 0.333, "formation_energy_eV_per_atom": -0.813, "structure_is_from": "the Materials Project"}], "energy_above_that_mixture_meV_per_atom": 36}, "structure": {"cell": {"a": 3.783, "b": 6.595, "c": 6.593, "alpha": 67.03, "beta": 86.93, "gamma": 81.8}, "sites": [["Cu", "2i", 0.2134, 0.3567, 0.1915], ["Ta", "2i", 0.2361, 0.1615, 0.781], ["O", "2i", 0.1802, 0.3946, 0.8878], ["O", "2i", 0.2238, 0.3073, 0.4896], ["O", "2i", 0.2515, 0.9185, 0.1439], ["F", "2i", 0.3284, 0.8511, 0.7598]], "relaxed_in": "r²SCAN+U (U = 3 eV on Cu)", "before_relaxation": {"source": "a calculated one from the Open Quantum Materials Database", "space_group": "P-1", "cell": {"a": 3.759, "b": 6.479, "c": 6.58, "alpha": 66.8, "beta": 87.23, "gamma": 82.79}, "sites": [["Cu", "2i", 0.2199, 0.3611, 0.1896], ["Ta", "2i", 0.239, 0.1648, 0.7775], ["O", "2i", 0.192, 0.4014, 0.8865], ["O", "2i", 0.2303, 0.3169, 0.4839], ["O", "2i", 0.2502, 0.9181, 0.1436], ["F", "2i", 0.3206, 0.8501, 0.7543]]}}, "notes_on_the_results": {"notes": ["Occupations of the d shells' natural orbitals, out of 1 for each spin, with U = 3 eV on Cu: Cu, majority 1.00, 0.99 × 3, 0.98 and minority 1.00, 0.99 × 2, 0.98, 0.29.", "The electrons with a U may settle in several states, and this is the lowest that a search found in this cell."]}, "run_times": {"relaxation_and_ground_state": ["The learned potential PET-MAD, first guess at the structure, which DFT may not use (12 atoms): 15 s on 4 vCPUs (AMD EPYC).", "r²SCAN+U single point, 12 runs: from 9 s (12 atoms, 72 k-points, light settings) to 25 s (12 atoms, 72 k-points, spin-polarised, light settings) on 4 vCPUs (AMD EPYC), summing to 3.6 min.", "r²SCAN+U single point, 18 runs (spin-polarised): from 8 s (12 atoms, 96 k-points, light settings) to 32 s (24 atoms, 150 k-points) on 16 vCPUs, summing to 4.4 min.", "r²SCAN+U search for the lowest filling of the orbitals, 2 runs (spin-polarised, light settings): 13 s (12 atoms, 16 k-points) and 23 s (24 atoms, 8 k-points) on 4 vCPUs (AMD EPYC).", "r²SCAN+U relaxation (12 atoms, 72 k-points, spin-polarised, 8 steps): 32 s on 16 vCPUs (Intel Xeon).", "r²SCAN+U single point with band energies, 4 runs (24 atoms, spin-polarised): from 12 s (24 k-points, bands at 16 k-points) to 71 s (150 k-points, bands at 90 k-points) on 16 vCPUs (AMD EPYC), summing to 2.9 min.", "r²SCAN+U+SOC single point with band energies (24 atoms, 24 k-points, bands at 16 k-points): 2.6 min on 16 vCPUs (AMD EPYC).", "Together these used 3.1 vCPU-hours."]}}